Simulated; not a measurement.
{"formula": "SnGe2Si", "space_group": "I-42d", "property": "surface energy and band edges", "of": {"face": "(0 0 1)", "termination": "half a plane of Ge, with SnSi at 1.45 Å beneath it as cut"}, "method": {"name": "r²SCAN on a slab, with HSE06 for the band edges that are marked so", "program": "dft", "known_error": "In our tests on ten faces, ionisation energies were on average 0.4 eV off in HSE06 and 0.8 in r²SCAN, and up to 1.1 and 1.7 too low (MgO), and seven faces' affinities 0.3 and 0.4 eV off on average, and up to 0.9 and 1.2; the surface energy is untested."}, "notes": ["The band edges are the crystal's own, and leave out the face's states in the gap.", "The cut leaves half of one plane on each side, and a face that ends in a whole plane can have very different values.", "The cut breaks 5.9 Ge–Si (2.41 Å) and 5.9 Sn–Ge (2.64 Å) bonds per nm², for the two new faces together.", "The slab is bare and stoichiometric. A learned potential (PET-OMat) chose its cut and starting positions, from which r²SCAN relaxed it, with its middle held. A reconstruction may have been missed.", "The values leave out spin–orbit coupling."], "caution": "Some of these results are doubtful; see the notes after them.", "structure": {"cell": {"a": 5.837, "c": 11.575}, "sites": [["Sn", "4a", 0, 0, 0], ["Ge", "8d", 0.2837, 0.25, 0.125], ["Si", "4b", 0, 0, 0.5]], "relaxed_in": "r²SCAN", "starting_structure": "a calculated one from the Alexandria database", "slab": {"atoms": 64, "thickness_A": 23.1, "surface_cell": {"a": 5.84, "b": 11.67, "gamma": 90.0}}}, "values": {"surface_energy_J_per_m2": 1.07, "ionisation_energy_eV": 4.58, "electron_affinity_eV": 3.9, "ionisation_energy_hse06_eV": 4.68, "electron_affinity_hse06_eV": 3.72, "gap_at_face_eV": 0.34, "empty_surface_states_below_conduction_bottom_eV": 0.33, "tensile_surface_stress_averaged_over_directions_N_per_m": 1.2, "outer_atoms_move_out_from_slab_middle_A": {"Ge": {"least": -0.72, "greatest": -0.02}}}, "ground_state": {"method": "r²SCAN", "program": "dft", "energy_above_hull_meV_per_atom": 38, "magnetic_order": "none"}, "notes_on_the_results": {"notes": ["Relaxing forms new Ge–Ge bonds of 2.63 Å.", "It moves Ge atoms by up to 1.5 Å, so the values are of a face that has rearranged, and may no longer end as it was cut.", "Another cut of this face gives 1.0 J/m², as the mean of its two sides.", "The remaining notes are on the crystal's structure and ground state.", "At its size, the gap in r²SCAN is typically 20 to 40% too narrow, by our tests, and can be under half the real one."]}, "run_times": {"this_property": ["The learned potential PET-OMat, first guess at the structure, which DFT may not use (8 atoms): 7 s on 4 vCPUs (AMD EPYC).", "The learned potential PET-OMat, screening and relaxations of candidate slabs, 3 runs (at most 128 atoms): from 51 s (1 face) to 6.2 min (13 faces) on 16 vCPUs, summing to 8.0 min.", "r²SCAN single point, 13 runs (cell with vacuum): from 18 s (48 atoms, 6 k-points) to 2.0 min (32 atoms, 100 k-points) on 16 vCPUs (AMD EPYC), summing to 10 min.", "r²SCAN single point, 6 runs: from 17 s (8 atoms, 140 k-points) to 1.7 min (8 atoms, 1,040 k-points) on 4 vCPUs (AMD EPYC), summing to 4.7 min.", "r²SCAN single point, 6 runs: from 7 s (8 atoms, 150 k-points) to 4.4 min (24 atoms, 64 k-points, cell with vacuum) on 4 vCPUs, summing to 8.7 min.", "r²SCAN single point (24 atoms, 25 k-points, cell with vacuum): 17 s on 16 vCPUs (AMD EPYC).", "r²SCAN relaxation in a fixed cell (24 atoms, 16 k-points, cell with vacuum, 6 steps): 4 s on one H100 GPU.", "r²SCAN relaxation in a fixed cell, 2 runs (cell with vacuum): 2.1 min (24 atoms, 16 k-points, 4 steps) and 2.9 min (48 atoms, 8 k-points, 6 steps) on 4 vCPUs (Intel Xeon 6975P-C).", "r²SCAN relaxation in a fixed cell (24 atoms, 36 k-points, cell with vacuum, 4 steps): 65 s on 16 vCPUs (AMD EPYC).", "r²SCAN relaxation in a fixed cell, 7 runs (cell with vacuum): from 32 s (24 atoms, 16 k-points, 7 steps) to 97 s (40 atoms, 36 k-points, 6 steps) on 16 vCPUs (AMD EPYC), summing to 6.7 min.", "r²SCAN single point with band energies, 4 runs (cell with vacuum): from 54 s (32 atoms, 20 k-points, bands at 29 k-points) to 2.2 min (64 atoms, 15 k-points, bands at 18 k-points) on 16 vCPUs (AMD EPYC), summing to 6.1 min.", "r²SCAN single point with band energies, 2 runs (8 atoms, bands at 1 k-point): 7 s (75 k-points) and 8 s (5×5×5 k-mesh) on 4 vCPUs (AMD EPYC).", "HSE06 single point with band energies (8 atoms, 75 k-points, bands at 5 k-points): 19 s on 16 vCPUs (AMD EPYC).", "HSE06 single point, 5 runs (cell with vacuum): from 38 s (24 atoms, 9 k-points) to 2.8 min (48 atoms, 6 k-points) on 16 vCPUs (AMD EPYC), summing to 8.1 min.", "Together these used 12 vCPU-hours and 4 s of an H100.", "These runs were for 5 cuts of its faces together."]}}